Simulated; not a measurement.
{"formula": "ZrMoO4", "space_group": "I4_1/amd", "property": "Bader charges", "method": {"name": "r²SCAN+U (U = 2.7 eV on Mo), with Bader's analysis of the density", "program": "our DFT code", "known_error": "In our tests on over 100 crystals, our DFT code's and VASP's mean charges of an element differed by 0.01 e in the median, and by about 0.3 e at most, in perchlorates, where our DFT code's match a calculation with all the electrons."}, "notes": ["A Bader charge is not an oxidation state: in a salt it's usually smaller, and in an alloy it also counts how the atoms share the space.", "Our own script averages the atoms' charges, and gives any maximum of the density on a bond between two like atoms of a non-metal or metalloid to those atoms.", "The remaining notes are on the crystal's structure and ground state.", "The gap in r²SCAN+U may be too narrow, but a U on Mo or W can also open a gap in a crystal that is really a metal.", "r²SCAN+U can choose the wrong magnetic order, or give one to a crystal that really has none."], "values": {"mean_charges_e": {"Zr": 2.72, "Mo": 2.38, "O": -1.27}, "mean_basin_volumes_Å3": {"Zr": 9.6, "Mo": 10.5, "O": 10.8}}, "structure": {"origin_choice": 2, "cell": {"a": 5.018, "c": 10.034}, "sites": [["Zr", "4a", 0, 0.75, 0.125], ["Mo", "4b", 0, 0.25, 0.375], ["O", "16f", 0.2562, 0, 0]], "relaxed_in": "r²SCAN+U (U = 2.7 eV on Mo)", "starting_structure": "a calculated one from the Alexandria database"}, "ground_state": {"method": "r²SCAN+U", "program": "our DFT code", "energy_above_hull_meV_per_atom": 46, "magnetic_order": "ferromagnetic"}, "notes_on_the_results": {"notes": ["The remaining notes are on the crystal's structure and ground state.", "The gap depends on the magnetic order: on the k-points of the final runs in r²SCAN+U, an order with opposed spins at +1.4 meV per Mo has a gap about 0.4 eV wider than the given order's."]}, "run_times": {"this_property": ["Our DFT code, r²SCAN+U single point with Bader charges (12 atoms, 288 k-points, spin-polarised): 16 s on 4 vCPUs (AMD EPYC)."]}}